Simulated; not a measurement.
{"formula": "LiNbO3", "space_group": "R3c", "property": "relaxed structure and ground state", "method": {"name": "optB86b-vdW", "program": "VASP 6.6.1", "in_general": "The crystal is relaxed with density functional theory in VASP, a plane-wave PAW code, using optB86b-vdW, a nonlocal van der Waals functional, with spin. DFT starts from a learned potential's guess (PET-MAD or PET-OMat) where that lies near the starting structure, and from the starting structure too where the guess goes far. A few collinear magnetic orders are tried wherever a moment survives, and the relaxation keeps the starting symmetry unless such an order lowers it. All this is at 0 K, for perfectly ordered crystals, without zero-point energy, spin–orbit coupling or a Hubbard U. VASP gives the energies, forces and stresses, and our own optimiser moves the atoms and the cell, with the stress corrected for the finite cutoff."}, "values": {"volume_Å3_per_atom": 10.62, "density_g_per_cm3": 4.62, "formation_energy_eV_per_atom": -2.738, "band_gap_eV": 3.5, "least_direct_gap_eV": 3.56, "magnetic_order": "none"}, "structure": {"cell": {"a": 5.146, "c": 13.9}, "sites": [["Li", "6a", 0, 0, 0], ["Nb", "6a", 0, 0, 0.2184], ["O", "18b", 0.0435, 0.3436, 0.2822]], "relaxed_in": "optB86b-vdW", "starting_structure": "a measured one from the Crystallography Open Database", "before_relaxation": {"space_group": "R3c", "cell": {"a": 5.151, "c": 13.865}, "sites": [["Li", "6a", 0, 0, 0], ["Nb", "6a", 0, 0, 0.2171], ["O", "18b", 0.0478, 0.3428, 0.2812]]}}, "measured": ["Measured at 300 K: a = 5.151 Å and c = 13.865 Å (Boysen and Altorfer, Acta Crystallographica B, 1994; COD 2101175). The relaxed volume is 0.1% larger. In the measured cell, the relaxed fractional coordinates put every atom within 0.03 Å of its measured place."], "notes_on_the_results": {"notes": ["Relaxed LiNbO₃: space group R3c, 10 atoms in the primitive cell, 10.62 Å³ per atom, 4.62 g/cm³", "Neighbours: Li has 6 O (3 at 2.04 and 3 at 2.26 Å) [LiO₆ octahedron, uneven bonds, angles 75 to 109°]. Nb has 6 O (3 at 1.89 and 3 at 2.13 Å) [NbO₆ octahedron, uneven bonds, angles 80 to 100°]. O has 2 Nb at 1.89 and 2.13 Å and 2 Li at 2.04 and 2.26 Å. The shortest Li–Nb distance is 3.04 Å, Li–Li 3.77 Å and Nb–Nb 3.77 Å.", "Formation energy: −2.738 eV per atom, from bcc Li (space group Im-3m), bcc Nb (space group Im-3m) and O₂ molecules.", "Magnetism: no moments survive from a start with parallel spins.", "Band gap (optB86b-vdW): 3.50 eV, indirect, from a point near k = (0, 0, 0.43) to a point near k = (0.22, 0.39, 1). The least direct gap is 3.56 eV, at Γ. Here k is in the reciprocal axes of the conventional cell."]}, "run_times": {"this_calculation": ["VASP, optB86b-vdW single point, 2 runs (10 atoms): 50 s (4×4×4 k-mesh, spin-polarised, light settings) and 63 s (6×6×6 k-mesh) on 16 vCPUs (Intel Xeon).", "The learned potential PET-OMat, finite-difference Hessian to precondition DFT's relaxation (10 atoms): 11 s on 4 vCPUs (Intel Xeon).", "VASP, optB86b-vdW relaxation (10 atoms, 4×4×4 k-mesh, 3 steps): 82 s on 16 vCPUs (AMD EPYC).", "VASP, optB86b-vdW single point with band energies (10 atoms, 108 k-points, bands at 96 k-points): 71 s on 16 vCPUs (Intel Xeon).", "Together these used 72 vCPU-minutes."]}}